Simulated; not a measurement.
{"formula": "AgAl(SeO3)2", "space_group": "Pna2_1", "property": "refractive index and optical absorption", "method": {"name": "r²SCAN by independent particles, moved to HSE06's gap, without excitons, local fields, phonons or spin–orbit coupling", "program": "dft", "known_error": "In our tests on 54 crystals with direct gaps over 1.2 eV, it missed the refractive index measured below the gap by 3% on average, while Abbe numbers were about a quarter too high, and absorption near the edge was often only half the measured."}, "notes": ["The remaining notes are on the crystal's structure and ground state.", "r²SCAN puts Cu's and Ag's filled d levels too high, so such a compound's gap is typically 0.8 to 1.5 eV too narrow, and can close."], "structure": {"cell": {"a": 13.687, "b": 5.151, "c": 7.535}, "sites": [["Ag", "4a", 0.12, 0.1153, 0], ["Al", "4a", 0.126, 0.7883, 0.4899], ["Se", "4a", 0.0332, 0.3024, 0.6807], ["Se", "4a", 0.2166, 0.2702, 0.3017], ["O", "4a", 0.0176, 0.58, 0.5612], ["O", "4a", 0.0405, 0.0804, 0.5113], ["O", "4a", 0.0838, 0.7555, 0.2461], ["O", "4a", 0.1666, 0.8236, 0.7337], ["O", "4a", 0.211, 0.4936, 0.4714], ["O", "4a", 0.2326, 0.9925, 0.4172]], "relaxed_in": "r²SCAN", "starting_structure": "a guess, made by putting other elements into another crystal's structure, and relaxing or resizing it with learned potentials"}, "values": {"refractive_index_at_long_wavelengths": 1.9, "electronic_permittivity": 3.63, "refractive_index_at_589_nm": 1.94, "refractive_index_at_589_nm_by_polarisation": {"along a": 1.89, "along b": 1.97, "along c": 1.96}, "birefringence_at_long_wavelengths": 0.071, "birefringence_at_589_nm": 0.079, "abbe_number": 35, "onset_of_direct_absorption_at_1_per_μm_eV": 5.1, "onset_above_band_gap_eV": 0.35, "onset_of_direct_absorption_at_10_per_μm_eV": 5.36, "direct_absorption_at_589_nm_per_μm": 0, "efficiency_of_an_ideal_solar_cell_0.5_μm_thick_by_direct_absorption_percent": 0.0}, "ground_state": {"method": "r²SCAN", "program": "dft", "energy_above_hull_meV_per_atom": 0, "magnetic_order": "none"}, "notes_on_the_results": {"notes": ["Every transition is moved up by 1.11 eV, which makes the least direct gap 5.00 eV, as in HSE06. The band gap in HSE06 is 4.75 eV, and without phonons nothing is absorbed between the two.", "The transition across r²SCAN's least direct gap, at Γ, is forbidden or nearly so: its Kane energy 2|p|²/m is under 0.01 eV. The first transition at that point whose mean Kane energy is 1 eV or more lies 0.37 eV higher.", "Some polarisation reaches 1 per μm at 5.07 eV, and at 5.19 eV all of them do, a spread of 0.12 eV. By axis, it is first reached at 5.16 eV along a, 5.19 eV along b and 5.07 eV along c.", "Up to 12 eV, the mean ε₂, smoothed by 0.1 eV, has peaks of 2.8 at 6.0 eV, 3.9 at 7.6 eV and 2.7 at 10.8 eV.", "The onsets share the error of HSE06's gap. In our tests on crystals other than halides to which it gave 4 to 6 eV, HSE06 missed 14 measured band gaps by 0.4 eV on average, nearly always too narrow, and 28 edges of absorption by as much, either way."]}, "run_times": {"this_property": ["HSE06 single point with band energies (40 atoms, 18 k-points, bands at 8 k-points): 75 s on 16 vCPUs (AMD EPYC).", "r²SCAN single point with independent-particle optics (40 atoms, 36 k-points, 18-point k-mesh for the optics, 296 bands, k·p interpolation between the k-points): 3.4 min on 4 vCPUs (AMD EPYC).", "r²SCAN single point with independent-particle optics (40 atoms, 36 k-points, 1 k-point for the optics, 68 empty bands): 32 s on 16 vCPUs (AMD EPYC).", "Together these used 42 vCPU-minutes."]}}